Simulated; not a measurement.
{"property": "adsorption energy", "adsorbate": "MoF6", "adsorbate_name": "molybdenum hexafluoride", "adsorbate_formula": "F6Mo", "surface": "bare Ta(110)", "series": ["Adsorption of compounds of Mo on bare Ta(110), changing the ligands", "Adsorption of the compounds MF6 on bare Ta(110), changing the central atom M", "Adsorption of MoF6 on the close-packed faces of bare metals, changing the metal"], "definition": "The energy of the slab with one adsorbate, less those of the relaxed clean slab and the free adsorbate, so that a negative one means binding. It has no zero-point, thermal or spin–orbit term.", "method": "Plane-wave PAW DFT, with a dipole correction and Gaussian smearing of 0.2 eV, extrapolated to none. r²SCAN+rVV10 relaxed the slabs at a cutoff of 570 eV with a shifted 3×3 mesh. rev-vdW-DF2 and vdW-DF2 each relaxed the lowest structure and its references again, with no search of its own (so a looser form may be lower in it) and with the slab scaled to its own lattice, at 510 eV (570 for vdW-DF2). The free adsorbate is in a box, at Γ with 0.01 eV of smearing. The DFT code's cutoffs are the middle of a smooth edge, and its single points have its search for lower electronic states. Its runs with the adsorbate are spin-polarised, with a free moment.", "slab": "The slab was cut from the bulk crystal, with 4 atomic layers. The lowest 2 are held at the bulk's places. Its cell has 64 Ta, and one adsorbate on one side, which is 0.81 per nm².", "search": "The learned potential PET-MAD with D3 and another learned potential proposed poses from 240 starts and 48 further moves. DFT took a few steps in 13 trials, and went on to relax 6. The search was for the whole molecule, and didn't look for its reactions, whose products may lie much lower. Starts were put in contact, so a barrier may lie between the gas and a structure here.", "known_errors": "Against 16 measured energies of NH₃ and small organic molecules on Cu, Ag, Au and Pt, r²SCAN+rVV10 failed our check. It missed them by 0.22 eV on average (31% of their mean), always binding too strongly, and changes between like cases by 0.22 eV (42%). The other methods' errors in the energies were 11% in rev-vdW-DF2, 34% in vdW-DF2 and 55% in RPBE (4 cases). None of those adsorbates had F or Mo. Against the RPA on its own structures, on Cu, Ru, Mo and TiN, r²SCAN+rVV10 bound molecules more strongly by 0.42 eV on average (44%, in 38 cases), and atoms and radicals by 0.45 eV (12%, in 17). rev-vdW-DF2 did so by 21% and 13%. In 70 random cases, two searches that were at least as thorough as this one differed by over 0.05 eV in five (by up to 1.2 eV, or about 50%), and in a sixth only one of them found a minimum with the molecule whole. So a lower structure is missed in a few per cent or more. In 25 cases, 1.3 to 2 times the area moved the energy by 0.02 eV on average (1%), and 0.19 at most. On ten metallic faces two more held layers moved CO's and O's energies by 0.06 eV on average (2%), and by 0.13 at most.", "doubts": ["Some of these results are doubtful; see the notes after them."], "adsorption_energy_eV": {"r²SCAN+rVV10": -4.28, "rev-vdW-DF2": -3.16, "vdW-DF2": -3.81}, "agreement": "The 3 functionals agree on the sign. They span 1.12 eV, or 26% of r²SCAN+rVV10's value.", "lower_product_from_another_start": {"about": "So in r²SCAN+rVV10 the whole adsorbate is at best metastable. The barrier to this wasn't calculated and may be high, and other products may lie lower.", "spin": "Unlike the main structure, this one was calculated without spin, and wasn't tested for a magnetic state.", "binding": "It is split into F4Mo (bonded to the surface's Ta) and 2 × F (bonded to the surface's Ta). Within the adsorbate 2 Mo–F bonds opened.", "energy_from_the_same_zero_eV": {"r²SCAN+rVV10": -8.3, "rev-vdW-DF2": -7.05, "vdW-DF2": -6.92}}, "in_r²SCAN+rVV10": {"geometry": {"about": "A bond here is a distance within 0.4 Å of the sum of two covalent radii, or 0.3 Å with H.", "binding": "1 of its F is bonded to 1 Ta of the surface; 2 of its F are each bonded to 2 Ta of the surface.", "bonds_to_the_surface": {"adsorbate F (which had bonds to 1 Mo) to surface Ta": {"ang": [2.06, 2.18, 2.18, 2.27, 2.27], "bond_index_ICOBI": [0.38, 0.27, 0.27, 0.21, 0.21]}}, "height_of_its_lowest_F_over_the_outermost_Ta_ang": 1.67, "its_most_changed_bonds_free_and_adsorbed_ang": {"Mo–F": [[1.829, 2.213], [1.829, 2.211], [1.829, 2.036], [1.829, 1.86]]}, "largest_move_in_the_slab_but_for_H_ang": {"Ta": 0.25}, "shortest_distance_to_its_periodic_images_ang": 9.02}, "parts_of_the_energy_eV": {"straining_the_slab": 0.38, "straining_the_adsorbate": 3.78, "joining_the_two_in_those_shapes": -8.44}, "rVV10's_term_within_the_whole_eV": -0.38, "bader_charges_e": {"net_on_the_adsorbate's_atoms": -1.69, "at_its_closest_bonds_before_and_after": {"adsorbate F (which had bonds to 1 Mo)": [-0.54, -0.74], "surface Ta": [-0.13, 0.26]}}, "dipole_of_the_free_adsorbate_debye": 0.0, "work_function_clean_and_covered_eV": [4.98, 5.55], "d_band_centre_of_the_clean_site_from_the_fermi_level_eV": {"Ta": 1.24}, "moments_muB": {"free_adsorbate": 0.0, "clean_slab": 0.0, "slab_with_the_adsorbate": 1.94, "of_which_on_the_adsorbate_by_hirshfeld": 1.99}, "structure": {"about": "In Å, from the slab's nearest atom, with z along the outward normal.", "cell_ang": [[11.41, 0.0, 0.0], [-3.803, 10.757, 0.0], [0.0, 0.0, 28.0]], "adsorbate": ["Mo 1.26 1.79 3.20", "F 1.97 0.49 4.33", "F 0.50 2.99 1.51", "F -0.20 2.03 4.33", "F 0.32 0.46 1.99", "F 2.33 3.30 3.39", "F 2.65 1.47 1.51"], "nearest_atoms_of_the_slab": ["Ta 0.00 0.00 0.00", "Ta 3.01 0.09 -0.14", "Ta -0.92 2.87 -0.14", "Ta 2.10 2.97 -0.11", "Ta 1.03 5.63 -0.19", "Ta 4.96 2.84 -0.19", "Ta -2.76 0.17 -0.21", "Ta 1.08 -2.55 -0.21", "Ta -1.86 5.53 -0.18", "Ta 5.83 0.09 -0.18"]}}, "as_the_other_functionals_relaxed_it": {"rev-vdW-DF2": {"lattice_longer_by_percent": 0.2, "bond_from_its_F_to_Ta_ang": 2.08}, "vdW-DF2": {"lattice_longer_by_percent": 2.7, "bond_from_its_F_to_Ta_ang": 2.1}}, "orbital_levels_from_the_vacuum_eV": {"about": "An empty level within 1.2 eV of the vacuum is left out.", "r²SCAN+rVV10": {"free_adsorbate": {"highest_filled": -11.13, "lowest_empty": -6.26}}}, "notes_on_the_results": {"doubts": ["It counts as whole, but has 2 Mo–F bonds stretched by over 18%, and so has gone part of the way to a reaction."]}, "runs_below": "They are those on the slab with its adsorbate, and any that ran out of memory. The references' had like inputs, and are left out with their warnings. The first steps were stopped after six on purpose, which the DFT code can call a failure.", "run_times": ["relaxations with a learned potential, and not DFT (71 atoms): 28 s on one shared H100.", "search for poses with the learned potential PET-MAD-S 1.6.0 and D3 (71 atoms): 509 s on 16 vCPUs (AMD EPYC).", "run in the DFT code that needed more memory, 16 runs: 150 to 1,011 s each on 8 vCPUs (AMD EPYC, Intel Xeon).", "r²SCAN+rVV10 first steps from several poses in the DFT code, 4 runs (71 atoms): 823 to 3,630 s each on 16 vCPUs (AMD EPYC, Intel Xeon).", "r²SCAN+rVV10 relaxation, 6 runs (71 atoms): 1,202 to 5,088 s each on 16 vCPUs (AMD EPYC, Intel Xeon).", "run in the DFT code that needed more memory, 4 runs: 411 to 2,080 s each on 16 vCPUs (AMD EPYC, Intel Xeon).", "r²SCAN+rVV10 single point, 2 runs (71 atoms): 1,336 to 1,918 s each on 32 vCPUs (AMD EPYC, Intel Xeon).", "r²SCAN+rVV10 relaxation (71 atoms): 1,397 s on 32 vCPUs (Intel Xeon).", "r²SCAN+rVV10 single point (71 atoms): 705 s on 16 vCPUs (Intel Xeon).", "rev-vdW-DF2 relaxation, 2 runs (71 atoms): 459 to 648 s each on 16 vCPUs (Intel Xeon).", "rev-vdW-DF2 single point, 2 runs (71 atoms): 210 to 1,868 s each on 16 vCPUs (Intel Xeon).", "vdW-DF2 relaxation (71 atoms): 602 s on 32 vCPUs (AMD EPYC).", "vdW-DF2 single point (71 atoms): 648 s on 32 vCPUs (AMD EPYC).", "vdW-DF2 relaxation (71 atoms): 1,031 s on 16 vCPUs (Intel Xeon).", "vdW-DF2 single point (71 atoms): 191 s on 16 vCPUs (AMD EPYC)."]}